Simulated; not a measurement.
{"formula": "CdZn3Se4", "space_group": "P-4m2", "property": "large polarons", "method": {"name": "r²SCAN+rVV10, by Fröhlich's model and Feynman's solution of it, from the band masses, the Born charges and the vibrations at Γ, with the response to a field in r²SCAN", "program": "dft", "known_error": "In our tests on six simple semiconductors and halides, the electrons' coupling lay within 20% of the value that follows from measurements in five (listed by Devreese, arXiv:cond-mat/0004497) and was half of it in CuCl (whose measured phonon we took from memory), and holes, edges of d or f bands and compounds of Pb, Bi or Po weren't tested."}, "notes": ["Spin–orbit coupling is left out. Where the edge is made of the p, d or f levels of Se, it can change a mass severalfold, and the other values change with the mass.", "Masses are in electron masses, at the polar phonons' energy from each band edge, and α is the Fröhlich coupling. The model leaves out short-range forces, which can trap a carrier whatever its α.", "The remaining notes are on the crystal's structure and ground state.", "The gap in r²SCAN+rVV10 is typically 20 to 30% too narrow, by our tests."], "structure": {"cell": {"a": 4.051, "c": 11.604}, "sites": [["Cd", "1a", 0, 0, 0], ["Zn", "1d", 0, 0, 0.5], ["Zn", "2f", 0.5, 0.5, 0.2616], ["Se", "2g", 0, 0.5, 0.1432], ["Se", "2g", 0, 0.5, 0.6192]], "relaxed_in": "r²SCAN+rVV10", "starting_structure": "a calculated one from the Alexandria database"}, "values": {"electron_frohlich_coupling": 0.375, "electron_polaron_binding_meV": 11, "electron_polaron_mass_m_e": 0.12, "hole_frohlich_coupling": 0.802, "hole_polaron_binding_meV": 23, "hole_polaron_mass_m_e": 0.62, "mean_longitudinal_polar_phonon_meV": 29}, "ground_state": {"method": "r²SCAN+rVV10", "program": "dft", "energy_above_hull_meV_per_atom": 10, "magnetic_order": "none"}, "notes_on_the_results": {"notes": ["ε∞ is 6.46 and ε₀ is 9.56, and 1/ε∞ − 1/ε₀, as a mean over directions, is 0.0503. The longitudinal polar modes that screen most lie at about 30 meV.", "Electrons, at Γ: the conductivity mass is 0.12, and α uses ⟨√m⟩² = 0.12. Summed over the polar modes, α is 0.38, and with a mean phonon of 29 meV the length √(ħ/2mω) is 33.6 Å. The polaron is bound by 10.9 meV, and its mass is 0.12.", "Holes, at Γ: the conductivity mass is 0.53, and α uses ⟨√m⟩² = 0.53, over 2 bands. Summed over the polar modes, α is 0.80, and with a mean phonon of 29 meV the length √(ħ/2mω) is 15.7 Å. The polaron is bound by 23.4 meV, and its mass is 0.62. With the band's anisotropy, the coupling is taken to add to the polaron's mass as α = 0.92 would in a round band. By direction and band, the masses run from about 0.11 to 2.4 or more, so one mass stands for them only roughly."]}, "run_times": {"this_property": ["r²SCAN+rVV10 finite-difference Γ-point phonons with their ground state (8 atoms, 100 k-points): 45 s on 16 vCPUs (AMD EPYC).", "r²SCAN DFPT permittivity and Born charges with their ground state (8 atoms, 100 k-points, 324-point k-mesh for the density and further k-points of its own for the field's response): 48 s on 16 vCPUs (AMD EPYC).", "r²SCAN+rVV10 single point with band energies (8 atoms, 50 k-points, bands at 49 k-points): 15 s on 4 vCPUs (AMD EPYC).", "Together these used 26 vCPU-minutes."]}}